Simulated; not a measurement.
{"formula": "InAl4S7", "space_group": "Pmn2_1", "property": "magnetic ground state among collinear orders", "method": {"name": "r²SCAN", "program": "dft", "known_error": "On insulators without a U in our tests, it told rightly whether a magnet has a net moment or is an antiferromagnet in 124 of 135, missed measured ordered moments by 0.4 μB on average, and gave an order to 9 of 22 that really have none. Its competing phases and elements may have used any of our builds. Put on one zero, their energies agreed within 0.13 meV per atom in nine of ten, but about one magnetic run in fifty ended in another state."}, "notes": ["The moments are spins alone, and a site's is that within a sphere whose radius is about 0.4 of its atom's shortest bond.", "A label such as S1 counts that element's sites, in the structure's order."], "caution": "Some of these results are doubtful; see the notes after them.", "values": {"magnetic_order": "antiferromagnetic", "kind_of_order_is_decided_in_this_method": true, "net_moment_μB_per_formula_unit": 0.0, "site_moments_μB": {"In": [0.22, -0.22], "S1": [0.06, -0.06], "S3": [0.08, -0.08]}, "list_of_orders": [{"order": "the ground state's order (spins opposed in none of the In–In pairs at 6.04 Å, all at 6.39 Å and all at 8.18 Å)", "energy_meV_per_magnetic_atom": -3.1}, {"order": "spins opposed in none of the In–In pairs at 6.04 Å, all at 6.39 Å and half at 8.18 Å", "energy_meV_per_magnetic_atom": -3.1}, {"order": "spins opposed in none of the In–In pairs at 6.04 Å, all at 6.39 Å and none at 8.18 Å", "energy_meV_per_magnetic_atom": -3.0}, {"order": "spins opposed in all of the In–In pairs at 6.04 Å, none at 6.39 Å and half at 8.18 Å", "energy_meV_per_magnetic_atom": -1.4}, {"order": "parallel spins", "energy_meV_per_magnetic_atom": 0}]}, "structure": {"cell": {"a": 15.118, "b": 6.391, "c": 6.035}, "sites": [["In", "2a", 0, 0.0629, 0], ["Al", "4b", 0.1238, 0.3432, 0.4881], ["Al", "4b", 0.2446, 0.8214, 0.496], ["S", "2a", 0, 0.16, 0.5776], ["S", "4b", 0.1233, 0.6673, 0.6066], ["S", "4b", 0.126, 0.3202, 0.1105], ["S", "4b", 0.2448, 0.1621, 0.6153]], "relaxed_in": "r²SCAN", "starting_structure": "a calculated one from the Alexandria database"}, "ground_state": {"method": "r²SCAN", "program": "dft", "energy_above_hull_meV_per_atom": 69}, "notes_on_the_results": {"notes": ["By their coarse meshes of k-points, the list's energies can be several meV off.", "Spins are parallel out to 6.04 Å, and opposed in all of the In–In pairs at 6.39 Å and in all at 8.18 Å. The spins form alternating (012) layers, 2.7 Å apart. With its spins parallel, the net moment is 1.00 μB per formula unit, which counts the spin outside the spheres too.", "This is the lowest state found from nine collinear starts. The list's distances and energies, per In, are from rougher runs with fewer k-points, on the structure relaxed from parallel spins. With the full k-points, and relaxed only where that promised a gain, this state lies 3.0 meV per In below parallel spins. Relaxing this order promised next to no gain, so its structure is the one to which the parallel start relaxed. The list leaves out further states, from −0.1 up.", "Where a spin is spread over several atoms, as here, the gap in r²SCAN was typically about half of HSE06's in our tests."]}}